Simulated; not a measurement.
{"material": "amorphous SiO₂/largely crystalline HfO₂ with an oxide layer of 75% U and 25% Al", "family": "dipole layers between amorphous silica and largely crystalline hafnia", "design": {"dopant": "U", "codopant": "Al", "share": 25}, "added_cations_1e14_per_cm2": {"Al": 1.81, "U": 5.44}, "method": "Learned potentials made this structure. NEP89 quenched the two films, and PET-MAD relaxed them, and then, with every mass set to 25 u, melted the middle of the stack at 5000 K, held it at 3200 K for 4.5 ps, cooled it to 1400 K in 9 ps and then to 100 K, and relaxed it. r²SCAN at 500 eV (PAW, Γ point, dipole correction) then relaxed it for up to 12 steps, towards 0.12 eV/Å. Atoms tagged 0 stayed where the potentials put them, and those tagged 2 moved as one body. The undoped stacks' and crystalline oxides' values were calculated beforehand in the DFT code, with the same PAW files. A threshold shift is the vacuum step of a blank, which is the same stack with a layer of HfO₂, less this stack's.", "check_against_measurements": "This method missed its check: for six elements, differences between mean shifts were 0.32 V off, where 0.25 was allowed and predicting no change gives 0.44. That supports a large change's direction, and not its size. The other quantities are unchecked. Measured with Al alone, in other stacks: +40 mV for each 10¹⁴/cm² (Suarez-Segovia et al., IEEE Electron Device Letters), and +0.12 V for 0.56 nm of its oxide (Zheng et al., IEEE Transactions on Electron Devices, 2022). No measured shift was compared for U.", "limits": "There is no silicon channel, gate metal or fixed charge, and the layer was put at the interface by hand. The potentials have no explicit long-range electrostatics. PET-MAD's energies favour large dipoles more than r²SCAN's do, so it probably exaggerates differences between layers. The slab's free faces can set its gap. The melt's height is fixed by an assumed volume for each oxide, which the added thickness mostly repeats.", "note": "This is one small glass. Its step scatters from glass to glass by 0.6 to 1.2 V, depending on the layer, so only the mean of many is a prediction. A state's shares are as the DFT code divides it among the atoms, and another division would give other shares.", "zero_of_the_shifts": "The blank only adds HfO₂ to HfO₂, which should shift nothing, yet its vacuum step lies 0.26 ± 0.05 V from that of the stack with no layer, for an unknown cause. So the zero of these shifts is unsure by about that much, and those from the blank were mostly more negative than the measured ones. This layer's mean shift is negative from the blank and positive from the stack with no layer, so the calculation doesn't show which way it moves a threshold.", "threshold_shift_of_all_cells_V": {"mean": -0.113, "standard_error": 0.063, "cells": 118, "mean_from_the_stack_with_no_layer": 0.161}, "r2SCAN": {"vacuum_step_hafnia_less_silica_eV": -1.877, "slab_gap_eV": 1.365, "highest_filled_state_shares": {"O": 0.93, "Si": 0.0, "Hf": 0.04, "Al": 0.0, "U": 0.02}, "lowest_empty_state_shares": {"O": 0.08, "Si": 0.0, "Hf": 0.0, "Al": 0.0, "U": 0.91}, "threshold_shift_V": -0.067, "largest_force_left_eV_per_angstrom": 0.101, "dopants": {"Al": {"effective_coordination_number": 5.18, "oxygen_bond_angstrom": 1.88, "share_of_its_oxygens_on_Si": 0.0, "share_of_its_oxygens_on_Hf": 0.89}, "U": {"effective_coordination_number": 4.28, "oxygen_bond_angstrom": 1.999, "share_of_its_oxygens_on_Si": 0.54, "share_of_its_oxygens_on_Hf": 0.15}}, "Si_O_Si_bridges": 39, "oxygens_on_one_Si": 18, "O_O_bonds": 0}, "structure_from_the_learned_potentials": {"cell_angstrom": [10.5, 10.5, 30.0], "elements": "O O O O O Si Si O Si Si Si Si O O O O O O Si O O O Si O Si Si O Si Si O O O O O O Si O O O O Si O O O O Si Si Si O O O Si Si Si O O O O O O O Si O O O Si O O Si Si O O Hf Hf O Hf Hf O Hf O O O O O Hf O O O O Hf O O Hf Hf Hf Hf Hf O Hf O O Hf Hf O O O O O O O O Hf O O Hf O Hf O O O O O Hf O O Hf O O O O O Hf O O O O Hf O Hf O O O Hf O Al O O O O O U O Al O O U O O U U O O O O O O U O O O O O U", "tags": "11100010101011010011110001001100010111001110101101010011110111000111000021212112221112111112212111112221211122222222222121111112212221112112122211111111111111111111111111111", "positions_angstrom": [[7.625, 0.392, 10.098], [1.587, 8.292, 10.188], [9.941, 9.404, 14.708], [3.056, 2.138, 5.308], [9.836, 2.84, 7.601], [6.588, 8.017, 8.558], [8.468, 5.074, 12.035], [6.633, 6.939, 7.354], [2.96, 8.261, 9.407], [5.746, 5.693, 6.866], [9.158, 5.093, 14.826], [9.728, 3.36, 6.047], [9.825, 9.626, 10.274], [0.77, 3.032, 11.95], [7.892, 8.933, 8.403], [8.081, 9.681, 12.462], [4.562, 0.267, 6.476], [6.863, 2.815, 7.541], [4.635, 8.715, 13.73], [5.507, 1.631, 20.526], [7.136, 4.159, 11.781], [6.515, 7.469, 10.067], [1.737, 2.535, 6.142], [1.404, 1.349, 7.218], [3.181, 6.99, 6.721], [0.033, 5.668, 10.085], [0.522, 5.616, 8.55], [4.098, 9.515, 7.342], [0.159, 8.392, 10.886], [0.199, 8.353, 12.495], [2.936, 9.624, 8.494], [5.341, 8.984, 8.232], [10.031, 4.957, 6.172], [1.296, 0.501, 12.104], [1.696, 6.51, 6.32], [0.364, 1.603, 11.361], [4.061, 8.17, 10.558], [5.019, 5.717, 11.196], [3.284, 7.019, 8.356], [5.412, 4.876, 8.227], [5.964, 1.13, 13.802], [0.529, 1.669, 9.73], [0.598, 1.238, 14.673], [1.871, 3.975, 6.911], [7.013, 1.088, 15.026], [6.883, 3.196, 5.946], [1.662, 4.315, 12.186], [7.27, 10.391, 16.147], [3.531, 8.483, 6.22], [3.126, 6.612, 12.91], [0.426, 2.668, 5.186], [5.291, 7.313, 11.129], [5.512, 3.273, 8.341], [0.095, 1.511, 8.174], [9.32, 4.754, 10.679], [8.148, 6.629, 12.463], [1.335, 5.396, 11.015], [9.876, 7.117, 10.296], [6.562, 4.777, 5.817], [9.76, 6.627, 14.661], [9.307, 1.465, 11.792], [8.685, 10.05, 9.204], [9.449, 0.382, 8.076], [4.343, 6.039, 6.141], [8.344, 2.953, 5.339], [7.97, 0.598, 11.673], [5.366, 2.956, 9.932], [5.553, 8.016, 12.575], [0.892, 5.282, 7.012], [4.426, 1.811, 6.099], [4.299, 2.592, 7.522], [5.72, 2.302, 5.251], [7.398, 1.732, 24.384], [0.516, 2.864, 20.689], [2.145, 0.588, 24.803], [0.485, 7.98, 20.71], [3.898, 1.738, 24.383], [5.567, 4.185, 21.137], [9.352, 10.378, 18.769], [2.142, 5.842, 24.811], [0.395, 2.992, 22.804], [9.145, 8.281, 24.752], [4.134, 9.994, 19.498], [1.342, 6.491, 16.144], [3.87, 2.855, 20.496], [5.65, 0.588, 24.806], [5.513, 5.086, 13.83], [7.002, 6.392, 19.913], [2.177, 4.255, 20.983], [7.195, 2.782, 20.672], [9.06, 3.813, 21.159], [0.393, 5.517, 22.996], [3.893, 6.992, 24.381], [2.174, 0.273, 19.35], [9.146, 9.649, 23.274], [1.178, 8.244, 17.522], [7.655, 8.083, 20.725], [3.979, 4.315, 19.04], [8.744, 5.276, 19.519], [4.361, 6.58, 19.914], [9.143, 5.84, 24.814], [0.394, 1.734, 24.384], [5.647, 9.653, 23.278], [10.439, 3.947, 19.108], [5.645, 5.844, 24.81], [1.997, 9.54, 21.167], [5.799, 9.094, 21.088], [3.41, 1.774, 18.684], [7.398, 0.266, 22.986], [5.645, 3.03, 24.758], [9.146, 3.026, 24.766], [2.144, 9.655, 23.274], [2.142, 8.283, 24.747], [0.394, 8.243, 22.794], [7.396, 6.989, 24.383], [0.394, 0.27, 22.988], [9.145, 4.399, 23.291], [7.405, 2.989, 22.805], [5.641, 8.284, 24.753], [7.553, 9.186, 19.087], [3.896, 8.244, 22.795], [0.118, 1.138, 19.802], [0.483, 4.866, 17.403], [2.139, 6.911, 21.046], [2.249, 1.72, 20.913], [6.05, 0.037, 19.236], [9.382, 6.71, 20.837], [7.4, 8.238, 22.796], [3.894, 5.516, 22.998], [1.894, 8.879, 15.664], [3.899, 0.27, 22.99], [5.645, 4.404, 23.288], [2.147, 3.029, 24.758], [6.056, 0.054, 17.255], [10.151, 8.435, 18.859], [5.679, 5.875, 17.528], [0.393, 6.991, 24.38], [10.022, 4.209, 15.802], [3.766, 8.33, 20.639], [9.144, 0.583, 24.804], [9.274, 9.358, 21.157], [7.397, 5.516, 22.997], [2.142, 4.402, 23.287], [3.897, 2.992, 22.801], [5.607, 5.307, 19.414], [1.647, 6.138, 18.546], [1.725, 3.217, 17.069], [2.368, 8.563, 18.984], [9.118, 4.414, 13.356], [4.5, 7.635, 14.953], [5.207, 3.802, 11.932], [9.383, 5.973, 17.848], [2.756, 5.655, 19.853], [7.358, 8.959, 15.31], [5.169, 10.221, 13.917], [5.621, 5.56, 15.665], [7.853, 1.187, 19.638], [7.116, 4.045, 19.139], [1.611, 10.378, 14.168], [3.56, 2.87, 16.715], [7.656, 5.401, 15.415], [3.02, 9.092, 13.393], [3.14, 1.35, 15.55], [8.647, 0.17, 16.97], [3.57, 5.096, 15.689], [6.705, 1.333, 12.343], [2.315, 6.644, 14.495], [5.002, 2.428, 13.612], [5.386, 3.286, 16.466], [3.214, 3.789, 12.012], [0.9, 10.305, 17.814], [1.427, 4.913, 13.667], [8.808, 8.249, 13.758]]}, "structure_after_r2SCAN": {"cell_angstrom": [10.5, 10.5, 30.0], "elements": "O O O O O Si Si O Si Si Si Si O O O O O O Si O O O Si O Si Si O Si Si O O O O O O Si O O O O Si O O O O Si Si Si O O O Si Si Si O O O O O O O Si O O O Si O O Si Si O O Hf Hf O Hf Hf O Hf O O O O O Hf O O O O Hf O O Hf Hf Hf Hf Hf O Hf O O Hf Hf O O O O O O O O Hf O O Hf O Hf O O O O O Hf O O Hf O O O O O Hf O O O O Hf O Hf O O O Hf O Al O O O O O U O Al O O U O O U U O O O O O O U O O O O O U", "tags": "11100010101011010011110001001100010111001110101101010011110111000111000021212112221112111112212111112221211122222222222121111112212221112112122211111111111111111111111111111", "positions_angstrom": [[7.595, 0.41, 10.053], [1.533, 8.239, 10.132], [9.989, 9.491, 14.506], [3.056, 2.138, 5.308], [9.836, 2.84, 7.601], [6.588, 8.017, 8.558], [8.415, 5.087, 11.959], [6.633, 6.939, 7.354], [2.929, 8.256, 9.391], [5.746, 5.693, 6.866], [9.139, 5.086, 14.711], [9.728, 3.36, 6.047], [9.805, 9.641, 10.27], [0.739, 3.008, 11.944], [7.892, 8.933, 8.403], [8.055, 9.67, 12.384], [4.562, 0.267, 6.476], [6.863, 2.815, 7.541], [4.587, 8.744, 13.727], [5.475, 1.427, 20.375], [7.081, 4.145, 11.84], [6.476, 7.458, 10.065], [1.737, 2.535, 6.142], [1.404, 1.349, 7.218], [3.181, 6.99, 6.721], [-0.077, 5.665, 10.028], [0.522, 5.616, 8.55], [4.098, 9.515, 7.342], [0.091, 8.34, 10.79], [0.098, 8.179, 12.394], [2.936, 9.624, 8.494], [5.341, 8.984, 8.232], [10.031, 4.957, 6.172], [1.196, 0.478, 12.16], [1.696, 6.51, 6.32], [0.316, 1.581, 11.361], [4.018, 8.18, 10.554], [4.974, 5.719, 11.215], [3.284, 7.019, 8.356], [5.412, 4.876, 8.227], [5.965, 1.126, 13.77], [0.524, 1.654, 9.736], [0.544, 1.398, 14.677], [1.871, 3.975, 6.911], [7.071, 1.112, 14.949], [6.883, 3.196, 5.946], [1.612, 4.303, 12.134], [7.307, 10.389, 16.044], [3.531, 8.483, 6.22], [2.907, 6.787, 12.788], [0.426, 2.668, 5.186], [5.247, 7.326, 11.122], [5.512, 3.273, 8.341], [0.095, 1.511, 8.174], [9.18, 4.754, 10.556], [8.085, 6.629, 12.396], [1.162, 5.416, 11.05], [9.763, 7.123, 10.146], [6.562, 4.777, 5.817], [9.781, 6.62, 14.626], [9.25, 1.488, 11.768], [8.67, 10.061, 9.188], [9.449, 0.382, 8.076], [4.343, 6.039, 6.141], [8.344, 2.953, 5.339], [7.927, 0.605, 11.626], [5.38, 2.955, 9.935], [5.49, 8.021, 12.568], [0.892, 5.282, 7.012], [4.426, 1.811, 6.099], [4.299, 2.592, 7.522], [5.72, 2.302, 5.251], [7.373, 1.508, 24.219], [0.492, 2.649, 20.528], [2.12, 0.365, 24.639], [0.467, 7.73, 20.569], [3.873, 1.515, 24.219], [5.521, 3.988, 20.962], [9.335, 10.178, 18.671], [2.118, 5.618, 24.647], [0.37, 2.768, 22.64], [9.12, 8.058, 24.588], [4.118, 9.795, 19.334], [1.35, 6.256, 16.111], [3.857, 2.648, 20.351], [5.625, 0.364, 24.642], [5.309, 5.068, 13.742], [6.975, 6.173, 19.799], [2.154, 4.043, 20.821], [7.169, 2.561, 20.525], [9.033, 3.59, 20.994], [0.368, 5.294, 22.832], [3.868, 6.768, 24.216], [2.172, 0.045, 19.174], [9.121, 9.426, 23.11], [1.135, 7.984, 17.425], [7.63, 7.877, 20.565], [3.943, 4.107, 18.852], [8.706, 5.055, 19.389], [4.322, 6.349, 19.775], [9.118, 5.616, 24.649], [0.37, 1.511, 24.22], [5.622, 9.429, 23.114], [10.388, 3.701, 18.938], [5.62, 5.62, 24.646], [1.979, 9.327, 20.986], [5.775, 8.879, 20.919], [3.437, 1.579, 18.465], [7.373, 0.043, 22.821], [5.62, 2.807, 24.594], [9.121, 2.803, 24.602], [2.12, 9.432, 23.11], [2.117, 8.06, 24.582], [0.37, 8.02, 22.63], [7.371, 6.765, 24.219], [0.37, 0.046, 22.824], [9.12, 4.175, 23.127], [7.38, 2.766, 22.64], [5.617, 8.061, 24.588], [7.523, 8.977, 18.914], [3.871, 8.02, 22.63], [0.116, 0.914, 19.662], [0.41, 4.681, 17.267], [2.14, 6.708, 20.949], [2.247, 1.516, 20.707], [6.029, -0.162, 19.087], [9.354, 6.488, 20.686], [7.375, 8.015, 22.632], [3.869, 5.293, 22.833], [1.769, 8.582, 15.519], [3.874, 0.046, 22.826], [5.62, 4.181, 23.124], [2.122, 2.806, 24.594], [6.063, -0.019, 17.111], [10.13, 8.237, 18.737], [5.713, 5.757, 17.441], [0.369, 6.767, 24.216], [9.931, 4.102, 15.656], [3.753, 8.122, 20.484], [9.119, 0.36, 24.64], [9.247, 9.148, 20.984], [7.372, 5.292, 22.833], [2.118, 4.179, 23.123], [3.872, 2.768, 22.637], [5.591, 5.098, 19.294], [1.504, 5.942, 18.525], [1.729, 3.056, 16.968], [2.386, 8.328, 18.816], [9.197, 4.462, 13.215], [4.42, 7.603, 14.899], [5.146, 3.782, 11.892], [9.325, 5.785, 17.718], [2.704, 5.464, 19.745], [7.441, 8.953, 15.208], [5.257, 10.19, 13.946], [5.555, 5.5, 15.582], [7.833, 0.962, 19.541], [7.078, 3.823, 18.988], [1.616, 10.555, 14.259], [3.56, 2.814, 16.673], [7.588, 5.359, 15.185], [3.028, 9.268, 13.426], [3.049, 1.186, 15.38], [8.67, 0.117, 16.888], [3.584, 4.942, 15.768], [6.653, 1.33, 12.293], [2.163, 6.723, 14.403], [4.964, 2.409, 13.6], [5.365, 3.177, 16.364], [3.154, 3.804, 11.823], [0.914, 10.08, 17.638], [1.53, 4.851, 13.655], [8.813, 8.254, 13.668]]}, "run_times": ["melt and quench of 2 cells with the learned potential PET-MAD, 64 runs (173 atoms): 2,999 to 6,741 s each on 4 vCPUs (AMD EPYC, Intel Xeon).", "r²SCAN relaxation, 126 runs (173 atoms): 633 to 6,068 s each on 16 vCPUs (AMD EPYC, Intel Xeon).", "HSE06 single point, 4 runs (173 atoms): 687 to 966 s each on 16 vCPUs (AMD EPYC, Intel Xeon)."]}